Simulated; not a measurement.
{"property": "capture of carriers at a defect's level", "host": "diamond", "formula": "C", "space_group": "Fd-3m", "defect": "Mn on a site of C", "symbol": "Mn_C", "level": "(0/-1)", "series": ["Capture at the levels of Mn_C in diamond", "Capture at the (0/-1) level of Mn_C in diamond, alone and with a neighbouring defect", "Capture at the (0/-1) level of defects on a site of C in diamond", "Capture at the (0/-1) level of Mn on a group-IV site, in several hosts"], "method": "Every value is calculated by DFT, and not measured, in our plane-wave PAW DFT code. Each is under its method's name: the screened hybrid HSE06; DD-r²SCAN, which is r²SCAN with a share of 1/ε∞ = 0.173 of unscreened exact exchange; the middle-range hybrid HISS; or plain r²SCAN, whose gap is too narrow. The cell has 216 sites, on r²SCAN's lattice, with a shifted 2×2×2 k-mesh and smooth cutoffs centred on 390 eV (HSE06 and HISS) and 480 eV (DD-r²SCAN and r²SCAN). Each charge's start came from a search of many sites, shapes and spins in r²SCAN and HSE06. HSE06 relaxed those starts. To find two states that a downhill path joins, one charge's structure is then given the other charge and relaxed. Each method relaxed both states at those spins, and followed each along the line through the minima, with closed shells kept unpolarised. Lower electronic states were searched for at both minima's structures, and not at the other points. The points take a looser SCF tolerance than the default, which moved a test's energy by under 0.2 meV. Where the carrier leaves its orbital on the defect, the difference of the two curves is extended as a straight line. Levels have Kumagai and Oba's correction (Phys. Rev. B 89, 195205), and count from that method's own band edges. Cross-sections follow Alkauskas, Yan and Van de Walle (Phys. Rev. B 90, 075202), on each method's anharmonic curves. All take HSE06's electron–phonon coupling with the bands within 26 meV of the edge, uncorrected for the cell's charge, and a point charge's Sommerfeld factor at HSE06's harmonic mean mass. That analysis is by our own code. There is no spin–orbit coupling, dispersion term, vibrational entropy or narrowing of the gap by vibrations.", "lab_check": {"result": "This kind missed most of the marks that were set before it was compared with measurements. Only its levels passed. The figures are HSE06's, mostly for Si, Ge and GaN, and no gate oxide or silicon nitride was checked.", "levels": "Passed in HSE06 and DD-r²SCAN, and missed in the other two. 55 of 57 were found, and missed by 0.13 eV on average (10% of the gap), and by up to 0.67. DD-r²SCAN's missed by 0.13, HISS's by 0.18 and r²SCAN's by 0.28. Differences within a host missed by 0.14 eV, which is 90% of their mean size, though those over 0.2 eV had the right sign in 93% of pairs. The only three in oxides (Ga₂O₃ and ZnO) were all about 0.4 eV too shallow (34 to 71% of their depth). HSE06's gaps of GaN and AlN are 8% too narrow, and the other hybrids' 5 to 16% too wide. Oxides' gaps may be further off.", "relaxation_energies": "Missed. 20 were too large by 0.17 eV on average (53% of the measured mean), as an offset and not a factor, and the other hybrids' were larger still. In GaN about 0.07 eV of that comes from how the measured ones are defined. Changes within a host were good to 28%, and those over 0.1 eV had the right sign in 96% of pairs. Ten phonon energies were 37% too low, largely as they leave out the ions beyond the cell.", "light": "Missed. All 16 energies were too low, by 0.45 eV on average (17%; DD-r²SCAN's missed by 12% and HISS's by 11%) and by up to 1.3 in ZnO, though changes over 0.2 eV within a host all had the right sign. Ten widths in GaN were within 11% on average, but their order was unreliable.", "cross_sections": "Missed badly. 30 of 44 got a value. The 16 that release under three times their relaxation energy were off by a median factor of 10, and by up to 10⁵. The other 14 were off by a median factor of about 6,000, and by up to 10¹⁰ or more, nearly all too low, as were all 7 at attractive centres.", "barriers": "Missed. The cross-sections' own had a value for only 11, which missed by 0.02 eV on average, or as much as their size. Of the 16 classical barriers on the curves, 8 were under 0.1 eV, and the rest were 0.12 to 2.3 eV. So a high barrier or a small cross-section here doesn't show that the real capture is slow."}, "known_error": "A random sample, of 69 levels of 25 defects, was repeated in HSE06 in a cell about twice as large, at one k-point. In gaps over 2 eV the levels moved by 0.3% of the gap on average, the relaxation energies by 1.5% of their mean and the barriers by 5% of theirs. In narrower gaps those were 1.3%, 7% and 27%, the last mostly in a few cases. Cross-sections typically moved under twofold, but at worst by over 10⁵ (in Ge). By the later, fuller set of those repeats, about one in nine distances between the minima, and one in seven Huang–Rhys factors, moved by 10% or more. Searching 26 crossings in all coordinates changed their barriers by about 20% of their mean, and lowered 5 by over 0.1 eV. In a small cell, VASP's HSE06 repeated 172 sums of the two relaxation energies to 0.3% of their mean in the wider gaps, and to 0.5% in the narrower. In one more it ended in another electronic state, and was 55% higher. A barrier that rests on an extended curve is rough. Searching 47 defects again, with three times the random moves, found a state that was over 0.1 eV lower at 5 of their 154 stable charges (3%), all in oxides.", "definitions": "Q is the mass-weighted distance along the straight line from the higher charge's minimum (x = 0) to the lower's (x = 1). A charge's relaxation energy is its energy at the other's structure above its own minimum. Its phonon energy is from the cell's curvature along Q about that minimum, and its Huang–Rhys factor counts the phonons in its relaxation. A barrier on the curves is the least classical energy at which the two states meet, with the carrier at its band's edge. Tunnelling or a crossing off the line can make a real activation energy far lower, and a repulsive centre's field adds to it. Marcus's is (released − λ)²/4λ, for the mean relaxation energy λ, where the two are within twofold. A capture is inverted if it releases more than the final charge's relaxation energy. Light's energies are vertical ones, between the level and that band's edge. They're given where they lie in the gap and both charges keep the carrier on the defect, and don't show that it glows. A width is at half height, for a Gaussian. It takes one vibration along the line for all those in the cell, and so is narrower than they would give wherever soft and stiff ones both take part. A cross-section is for direct capture by many phonons alone, into one final structure, and is the coefficient over √(3kT/m), with the density-of-states mass. It leaves out capture through excited or hydrogen-like states, other vibrations, Auger capture and light, so a real one can be far larger. The carrier is taken to be in its band, though many oxides trap holes by themselves. A host's atom between the sites, with an empty site beside it, has sometimes just swung aside by about 1 Å, with its bonds whole. A small v is a vacancy.", "band_gap_eV": {"HSE06": 5.29, "DD-r²SCAN": 5.59, "HISS": 6.02, "r²SCAN": 4.36}, "level_above_valence_band_eV": {"HSE06": 3.08, "DD-r²SCAN": 3.22, "HISS": 3.42, "r²SCAN": 2.57}, "distance_between_the_minima_u½Å": {"HSE06": 0.17, "DD-r²SCAN": 0.17, "HISS": 0.16, "r²SCAN": 0.17}, "longest_move_of_an_atom_Å": {"HSE06": 0.01, "DD-r²SCAN": 0.01, "HISS": 0.01, "r²SCAN": 0.01}, "states": [{"charge": 0, "net_spin_μB": 1, "structure_in_HSE06": "One Mn lies on a 4-fold site of C, with 12 C at 1.75 to 2.57 Å. Only an atom's twelve nearest neighbours are counted, and others may be as near as the last.", "relaxation_energy_eV": {"HSE06": 0.03, "DD-r²SCAN": 0.03, "HISS": 0.03, "r²SCAN": 0.04}, "phonon_energy_meV": {"HSE06": 95, "DD-r²SCAN": 96, "HISS": 95, "r²SCAN": 98}, "Huang_Rhys_factor": {"HSE06": 0.31, "DD-r²SCAN": 0.34, "HISS": 0.3, "r²SCAN": 0.36}}, {"charge": -1, "net_spin_μB": 0, "structure_in_HSE06": "One Mn lies on a 4-fold site of C, with 12 C at 1.75 to 2.56 Å. Only an atom's twelve nearest neighbours are counted, and others may be as near as the last.", "relaxation_energy_eV": {"HSE06": 0.03, "DD-r²SCAN": 0.03, "HISS": 0.03, "r²SCAN": 0.04}, "phonon_energy_meV": {"HSE06": 97, "DD-r²SCAN": 97, "HISS": 97, "r²SCAN": 100}, "Huang_Rhys_factor": {"HSE06": 0.32, "DD-r²SCAN": 0.34, "HISS": 0.31, "r²SCAN": 0.36}}], "electron_capture": {"reaction": "Mn_C(0) + e⁻ → Mn_C(-1)", "centre": "neutral", "energy_released_eV": {"HSE06": 2.22, "DD-r²SCAN": 2.36, "HISS": 2.6, "r²SCAN": 1.79}, "barrier_on_the_curves_eV": {"HSE06": "over 2.5", "DD-r²SCAN": "over 2.5", "HISS": "over 2.5", "r²SCAN": "over 2.5"}, "Marcus's_barrier_eV": {"HSE06": "over 2.5", "DD-r²SCAN": "over 2.5", "HISS": "over 2.5", "r²SCAN": "over 2.5"}, "emitted_light_eV": {"HSE06": 2.18, "DD-r²SCAN": 2.33, "HISS": 2.57, "r²SCAN": 1.76}, "its_width_at_0_K_eV": {"HSE06": 0.13, "DD-r²SCAN": 0.13, "HISS": 0.13, "r²SCAN": 0.14}, "absorbed_light_that_frees_the_carrier_eV": {"HSE06": 2.25, "DD-r²SCAN": 2.4, "HISS": 2.63, "r²SCAN": 1.83}, "doubts_on_the_cross_section": "In HSE06 the capture releases over three times its relaxation energy, where one vibration gives far too little, and other routes usually take over. The coupling is that of one of several orbitals of nearly the same energy, so the carrier's own may differ.", "direct_multiphonon_cross_section_at_300_K_cm²": {"HSE06": "under 1e-24", "DD-r²SCAN": "under 1e-24", "HISS": "under 1e-24", "r²SCAN": "under 1e-24"}, "in_HSE06": {"coupling_eV_per_u½Å": 0.025, "coupling_taken_at": "Mn_C(-1)", "Sommerfeld_factor_at_300_K": 1.0}}, "hole_capture": {"reaction": "Mn_C(-1) + h⁺ → Mn_C(0)", "centre": "attractive", "energy_released_eV": {"HSE06": 3.08, "DD-r²SCAN": 3.22, "HISS": 3.42, "r²SCAN": 2.57}, "barrier_rests_on_an_extended_curve_in": "HSE06", "barrier_on_the_curves_eV": {"HSE06": "over 2.5", "DD-r²SCAN": "over 2.5", "HISS": "over 2.5", "r²SCAN": "over 2.5"}, "Marcus's_barrier_eV": {"HSE06": "over 2.5", "DD-r²SCAN": "over 2.5", "HISS": "over 2.5", "r²SCAN": "over 2.5"}, "emitted_light_eV": {"HSE06": 3.05, "DD-r²SCAN": 3.19, "HISS": 3.39, "r²SCAN": 2.53}, "its_width_at_0_K_eV": {"HSE06": 0.13, "DD-r²SCAN": 0.13, "HISS": 0.12, "r²SCAN": 0.14}, "absorbed_light_that_frees_the_carrier_eV": {"HSE06": 3.11, "DD-r²SCAN": 3.26, "HISS": 3.45, "r²SCAN": 2.6}, "doubts_on_the_cross_section": "In HSE06 the capture releases over three times its relaxation energy, where one vibration gives far too little, and other routes usually take over. The coupling along the line is very weak, as it is where symmetry forbids it, so other vibrations, or a band just past the edge, may carry the capture. An attractive centre often captures much faster through its hydrogen-like states.", "direct_multiphonon_cross_section_at_300_K_cm²": {"HSE06": "under 1e-24", "DD-r²SCAN": "under 1e-24", "HISS": "under 1e-24", "r²SCAN": "under 1e-24"}, "in_HSE06": {"coupling_eV_per_u½Å": 0.0008, "coupling_taken_at": "Mn_C(0)", "Sommerfeld_factor_at_300_K": 16.0}}, "agreement_between_methods": {"the_level_lies": {"in the gap's upper half": "HSE06, DD-r²SCAN, HISS and r²SCAN"}, "the_lower_barrier_on_the_curves_is": {"neither, within 0.05 eV or both too high": "HSE06, DD-r²SCAN, HISS and r²SCAN"}, "the_electron's_capture_is": {"inverted": "HSE06, DD-r²SCAN, HISS and r²SCAN"}, "the_hole's_capture_is": {"inverted": "HSE06, DD-r²SCAN, HISS and r²SCAN"}, "range_of_λ_among_the_hybrids_as_percent_of_its_mean": 11}, "atoms_in_HSE06": {"orbital_that_takes_the_carrier": "By Löwdin's projections at x = 0.5 and one k-point, which can make like atoms differ, it has 88% on Mn1 (mostly d), and 0% on the half of the atoms that is furthest from the defect.", "bonds_and_near_distances_that_change_most_Å_from_0_to_-1": ["C5–Mn1 2.552 → 2.561", "C8–Mn1 2.552 → 2.561", "C7–Mn1 2.552 → 2.561", "C6–Mn1 2.552 → 2.561", "C9–C5 1.533 → 1.525", "C7–C10 1.533 → 1.525"], "columns": "atom | place at x = 0, in Å from the defect's middle | move to x = 1, in Å | moments at x = 0 and 1, in μB", "nearest_atoms": ["Mn1 | 0.00 0.00 0.00 | 0.00 0.00 0.00 | 1.00 0.00", "C1 | -1.02 1.01 -1.01 | 0.01 0.00 0.00 | -0.01 0.00", "C2 | 1.02 -1.01 -1.01 | -0.01 0.00 0.00 | -0.01 0.00", "C3 | -1.02 -1.01 1.01 | 0.01 0.00 0.00 | -0.01 0.00", "C4 | 1.02 1.01 1.01 | -0.01 0.00 0.00 | -0.01 0.00", "C5 | -0.01 -1.80 1.80 | -0.01 -0.01 0.01 | 0.01 0.00", "C6 | 0.01 1.80 1.80 | 0.01 0.01 0.01 | 0.01 0.00", "C7 | -0.01 1.80 -1.80 | -0.01 0.01 -0.01 | 0.01 0.00", "C8 | 0.01 -1.80 -1.80 | 0.01 -0.01 -0.01 | 0.01 0.00", "C9 | -0.89 -2.69 2.69 | 0.00 0.00 0.00 | 0.00 0.00", "C10 | -0.89 2.69 -2.69 | 0.00 0.00 0.00 | 0.00 0.00"]}, "curves_in_HSE06": {"columns": "x | Q in u½Å | the cell's energy in eV above its own minimum, of Mn_C(0) | of Mn_C(-1). Brackets mark a point that the curve leaves out, as one charge's electrons are changing their state there or before it, and a dash one that wasn't obtained.", "points": ["-9.50 | -1.57 | 2.594 | 3.241", "-6.93 | -1.15 | 1.396 | 1.871", "-4.51 | -0.75 | 0.596 | 0.913", "-2.16 | -0.36 | 0.138 | 0.304", "0.00 | 0.00 | 0.000 | 0.031", "0.50 | 0.08 | 0.007 | 0.008", "1.00 | 0.17 | 0.030 | 0.000", "3.14 | 0.52 | 0.297 | 0.142", "5.39 | 0.89 | 0.884 | 0.603", "7.67 | 1.27 | 1.805 | 1.403", "10.06 | 1.67 | (2.941) | 2.603"]}, "host_crystal": {"primitive_cell_Å": ["0.0000 1.7799 -1.7799", "-1.7799 -1.7799 0.0000", "0.0000 1.7799 1.7799"], "supercell_matrix": [[-3, 0, 3], [-3, 0, -3], [-3, -6, -3]], "nearest_image_Å": 10.7, "means_over_directions_in_r²SCAN": {"optical_permittivity": 5.78, "static_permittivity": 5.78}, "masses_of_one_band_and_valley_in_HSE06": {"electron": {"density_of_states": 0.48, "harmonic_mean": 0.37}, "hole": {"density_of_states": 0.61, "harmonic_mean": 0.33}}}, "run_times": ["HSE06 relaxation and search for lower electronic states in our DFT code, 3 runs (216 atoms): 40 to 89 s each on one H100.", "HSE06 in our DFT code: both charges' relaxations, the points of both curves, and the searches for lower electronic states (216 atoms): 300 s on one H100.", "HSE06 relaxation of the perfect supercell, and band edges in the primitive cell, in our DFT code (216 atoms): 9 s on one H200.", "HSE06 electron–phonon couplings with the band edges in our DFT code (216 atoms): 136 s on one H100.", "DD-r²SCAN in our DFT code: both charges' relaxations, the points of both curves, and the searches for lower electronic states (216 atoms): 516 s on one H100.", "DD-r²SCAN relaxation of the perfect supercell, and band edges in the primitive cell, in our DFT code (216 atoms): 12 s on one H200.", "HISS in our DFT code: both charges' relaxations, the points of both curves, and the searches for lower electronic states (216 atoms): 421 s on one H100.", "HISS relaxation of the perfect supercell, and band edges in the primitive cell, in our DFT code (216 atoms): 27 s on one H200.", "r²SCAN in our DFT code: both charges' relaxations, the points of both curves, and the searches for lower electronic states (216 atoms): 1,412 s on 32 vCPUs (AMD EPYC 9755).", "r²SCAN relaxation of the perfect supercell, and band edges in the primitive cell, in our DFT code (216 atoms): 27 s on 32 vCPUs (Intel Xeon)."]}